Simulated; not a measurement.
{"step": "SiHCH3* → SiCH3* + H*", "face": "C54-TiSi₂(111)", "about": "Part of a network of reactions for the thermal atomic layer deposition of TiSi2 on itself. The slab was cut from the crystal at rev-vdW-DF2's lattice (a = 4.805, b = 8.267, c = 8.541 Å), and is 6.9 Å thick, with its lowest 42% of atoms held and Si outermost. In rev-vdW-DF2 it had the lowest surface energy of 26 endings of 9 low-index faces that aren't polar, each in its smallest cell, at chemical potentials midway between those of the film's equilibria with its two neighbouring solids. In rev-vdW-DF2's tests of this slab with Cl, CO and an adatom, a finer k-mesh than the energies' moved an energy of adsorption by up to 0.01 eV (1.1%), a wider cell (where the site was the same) by 0.006 eV (0.5%), and more held layers by 0.04 eV (3.5%), where the percentages are of those energies' mean size. The film is taken to be this form of the crystal, though it may grow in another, or be amorphous.", "method": "Plane-wave PAW DFT in our DFT code. rev-vdW-DF2 made the structures and vibrations, from starts that learned potentials proposed, and r²SCAN+rVV10, optB88-vdW and RPBE are single points on those structures. optB88-vdW is close kin to rev-vdW-DF2, so their agreement shows little, and RPBE has no dispersion, so it binds large fragments too weakly. A star marks what is adsorbed. Each fragment is alone in its cell on a clean face, where a film that grows is crowded and rough. Energies are electronic, with no zero-point energy unless they say so. The slab is Ti24Si48, with its lowest 30 atoms held, in a cell of 1.36 nm² by 22.5 Å, with a dipole correction. Its k-mesh is 2×2 shifted for structures and 3×3 for energies, which are extrapolated from a Gaussian smearing of 0.2 eV. Each energy had a search for lower electronic states. rev-vdW-DF2's also tested for a magnet, and the other methods have spin only where it found one. Wavenumbers are with the slab held still, so by the reduced mass the stretch of a bond to one of its atoms is too low, by up to about half where that atom is much the lighter. Reactants and products are each at their lowest found, and apart, from runs that aren't among those timed here. Atoms count as bonded within 1.22 times the sum of their covalent radii plus 0.1 Å, and hollows of different stacking aren't told apart.", "search": "The learned potential PET-MAD began 18 scans and 40 guesses with the bonds half made, and refined the lowest, which it also tried at 24 other places. Another learned potential climbed from 32 copies of the lowest tops. DFT tried 4 of the lowest paths, and a lower one may exist. Moves between sites and conformers are taken to be faster than the step. One calculator jumped between all these structures, which is the likely cause of any warning on its trajectory's energy.", "known_errors": ["Against 15 barriers of small molecules on Ru, Rh, Ir and NiAl, derived from measurements (three are those of functionals that match molecular beams, one of them RPBE), the mean absolute error was 0.41 eV (46% of the mean size) in rev-vdW-DF2, 0.50 (55%) in r²SCAN+rVV10, 0.35 (39%) in optB88-vdW and 0.16 (18%) in RPBE. On average rev-vdW-DF2 put the 7 from the gas 0.56 eV (77%) too low, the 5 splittings on the surface 0.29 eV (31%) too low and the 3 recombinations 0.28 eV (22%) too high. In rev-vdW-DF2, 29 differences between them of over 0.2 eV (0.87 on average) were 58% off, and 86% had the right sign. So rev-vdW-DF2 missed our pass mark (0.2 eV and 25%, with differences under 50% off and 85% right in sign). RPBE met it. Trends between faces are barely tested. No measured case had a halogen, a precursor or a large ligand, or was on Mo or a silicide.", "A random 162 steps were searched again on PET-MAD alone, about three times as hard and from another seed. In rev-vdW-DF2 its top was over 0.1 eV lower (about 14% of a typical barrier) in 24, and that much higher in 11. Only 10 of the lower ones were converged saddles that lead to the products, and those were at most 0.5 eV lower.", "As a test of the program alone, VASP made r²SCAN+rVV10 single points on the same structures for 1099 steps of smaller fragments without spin. Its barriers differed from our DFT code's by a mean 0.004 eV (0.6% of their mean size), and by at most 0.03."], "outcome": "The top is a saddle that was converged on DFT's forces, with a negative curvature along its mode. DFT relaxations from its two sides gave the structures before and after it. Those could stop at 0.05 eV/Å, so either may be a shelf and no true minimum.", "top_above_the_reactants_eV": {"rev-vdW-DF2": 0.36, "r²SCAN+rVV10": 0.49, "optB88-vdW": 0.48, "RPBE": 0.54, "range": "0.18 eV, 39% of their mean size (0.13 eV without RPBE)"}, "reaction_energy_eV": {"rev-vdW-DF2": -0.09, "r²SCAN+rVV10": -0.02, "optB88-vdW": 0.02, "RPBE": 0.08, "range": "0.17 eV, of values near zero (0.11 eV without RPBE)", "signs": "differ, but only by RPBE's"}, "rates": {"about": "By transition-state theory, at kT/h over the highest in free energy of the top and the two sides, with no tunnelling, diffusion or count of equivalent paths. Where two fragments meet, a constant is per site, and is to be multiplied by both coverages. The adsorbate's atoms vibrate harmonically on a rigid slab, with imaginary modes and those under 50 cm⁻¹ raised to that, which understates the entropy of what is loosely bound.", "°C": [200, 300, 400], "forward": {"rev-vdW-DF2_zero_point_change_to_the_top_eV": -0.08, "rev-vdW-DF2_prefactor_over_the_top_at_300_°C_per_s": "4.0e+12", "log10_rate_constant_per_s": {"rev-vdW-DF2": [9.6, 10.2, 10.6], "r²SCAN+rVV10": [8.2, 9.0, 9.6], "optB88-vdW": [8.3, 9.1, 9.6], "RPBE": [7.6, 8.5, 9.2], "range": [2.0, 1.7, 1.4], "range_without_RPBE": [1.4, 1.2, 1.0]}}, "backward": {"rev-vdW-DF2_zero_point_change_to_the_top_eV": -0.06, "rev-vdW-DF2_prefactor_over_the_top_at_300_°C_per_s": "9.5e+12", "log10_rate_constant_per_s": {"rev-vdW-DF2": [8.8, 9.6, 10.1], "r²SCAN+rVV10": [8.2, 9.1, 9.7], "optB88-vdW": [8.6, 9.4, 10.0], "RPBE": [8.6, 9.5, 10.0], "range": [0.6, 0.5, 0.4], "range_without_RPBE": [0.6, 0.5, 0.4]}}}, "in_rev-vdW-DF2": {"apart": {"SiHCH3*": "Si to 2 Si and 1 Ti", "SiCH3*": "Si to 3 Si and 2 Ti", "H*": "H to 1 Si and 1 Ti"}, "along_the_path": {"before": {"eV_against_the_top_on_the_structures_mesh": -0.22, "parting_Si5–H6_Å": 1.65, "bonded": "Si to 3 Si and 2 Ti; H to 1 Ti"}, "top": {"eV_against_the_top_on_the_structures_mesh": 0.0, "parting_Si5–H6_Å": 2.35, "bonded": "Si to 3 Si and 2 Ti; H to 1 Ti"}, "after": {"eV_against_the_top_on_the_structures_mesh": -0.41, "parting_Si5–H6_Å": 3.32, "bonded": "Si to 3 Si and 2 Ti; H to 1 Si and 1 Ti"}}, "at_the_top": {"bonds_to_the_slab_Å": {"Si5–Si(s)": [2.36, 2.63, 2.77], "Si5–Ti(s)": [2.54, 2.65], "H6–Ti(s)": [1.79]}, "own_bonds_Å": {"C1–H2": 1.1, "C1–H3": 1.1, "C1–H4": 1.1, "C1–Si5": 1.88}, "bader_charge_e": -0.43, "bader_charges_e": {"C1": -0.71, "H2": 0.03, "H3": 0.03, "H4": 0.03, "Si5": 0.56, "H6": -0.38}, "work_function_eV": {"clean": 4.68, "with_it": 4.42}, "d_band_centre_of_the_bonded_atoms_when_clean_eV": 1.08, "largest_move_of_a_slab_atom_Å": 0.64, "wavenumbers_cm-1": "448i 76 110 120 187 219 265 447 687 749 753 1217 1391 1398 1455 2945 3024 3033", "structure_Å": "C1 0.00 0.00 2.39; H2 -1.00 -0.35 2.70; H3 0.05 1.09 2.53; H4 0.76 -0.47 3.03; Si5 0.33 -0.43 0.59; H6 2.66 -0.50 0.79; Ti(s) -0.61 0.33 -1.77; Ti(s) 2.34 -0.48 -0.96; Si(s) -1.47 -1.89 -0.67; Si(s) 1.20 1.91 -0.62; Si(s) 0.98 -2.64 0.09"}}, "run_times": ["a search for a fragment's poses with the learned potential PET-MAD (78 atoms): 165 s on 16 vCPUs (AMD EPYC).", "a search for a step's saddles with the learned potential PET-MAD (78 atoms): 396 s on 16 vCPUs (AMD EPYC).", "rev-vdW-DF2 search for a saddle and its ends in our DFT code, with the learned potential PET-MAD choosing the steps, 2 runs (78 atoms): 359 to 496 s each on 16 vCPUs (AMD EPYC).", "rev-vdW-DF2 relaxation of a slab in our DFT code (72 atoms): 25 s on 16 vCPUs (AMD EPYC).", "rev-vdW-DF2 single point on a slab in our DFT code, with a search for lower electronic states, 3 runs (72 to 78 atoms): 15 to 247 s each on 16 vCPUs (AMD EPYC).", "r²SCAN+rVV10 single point on a slab in our DFT code, with a search for lower electronic states, 2 runs (72 to 78 atoms): 68 to 265 s each on 16 vCPUs (AMD EPYC, Intel Xeon).", "optB88-vdW single point on a slab in our DFT code, with a search for lower electronic states, 2 runs (72 to 78 atoms): 23 to 43 s each on 16 vCPUs (AMD EPYC).", "RPBE single point on a slab in our DFT code, with a search for lower electronic states, 2 runs (72 to 78 atoms): 31 to 36 s each on 16 vCPUs (AMD EPYC).", "searches for saddles and their ends with a learned potential, and not DFT (78 atoms): 25 s on one shared H100.", "rev-vdW-DF2 force constants of an adsorbate by finite differences in our DFT code (78 atoms): 567 s on 16 vCPUs (AMD EPYC)."]}